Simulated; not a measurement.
{"formula": "SmCrO3", "space_group": "Pnma", "property": "sound speeds, the Debye temperature, and rough estimates of the thermal conductivity", "method": {"name": "Christoffel's equation for sound, starting from the crystal as relaxed in MS2", "program": "VASP 6.6.1", "run_in": "MS2", "by_quantity": ["Debye temperature, longitudinal speed of sound, transverse speed of sound: MS2, from the elastic constants"], "in_general": "The elastic constants, from strained cells in the ground state's own method, give the speeds and the Debye temperature. Cahill's model gives the conductivity of a glass, and Slack's formula a rough one for the crystal, with no scattering calculated and the anharmonicity guessed from Poisson's ratio. In our test on 51 measured crystals, with r²SCAN's elastic constants, Slack's was typically off by a factor of 2.6, either way. The ground state's own program gives the stresses. Our own scripts fit the elastic constants to them, and apply the published formulas.", "caveats": ["Our PAW files hold the 4f electrons of Sm in the core, as those of a trivalent ion, so its 4f moments and levels are left out unless a method treats that shell by name."]}, "structure": {"cell": {"a": 5.508, "b": 7.628, "c": 5.329}, "sites": [["Sm", "4c", 0.0559, 0.25, 0.4858], ["Cr", "4a", 0, 0, 0], ["O", "4c", 0.4751, 0.25, 0.5921], ["O", "8d", 0.2053, 0.5485, 0.703]], "relaxed_in": "MS2", "starting_structure": "a calculated one from the Materials Project"}, "values": {"longitudinal_sound_speed_of_a_polycrystal_in_km/s": 6.7, "shear_sound_speed_of_a_polycrystal_in_km/s": 3.65, "Debye_mean_of_the_sound_speeds_in_km/s": 4.06, "highest_sound_speed_in_any_direction_in_km/s": 6.97, "lowest_sound_speed_in_any_direction_in_km/s": 2.99, "acoustic_impedance_of_a_polycrystal_in_MRayl": 49.7, "Debye_temperature_from_the_elastic_constants_in_K": 540, "least_lattice_thermal_conductivity_at_300_K_by_Cahill's_model_in_W/(m_K)": 1.26, "lattice_thermal_conductivity_at_300_K_by_Slack's_formula_in_W/(m_K)": 8.5}, "notes_on_the_results": {"notes": ["Sound, from the elastic constants by VASP's MS2: in a polycrystal 6.70 km/s lengthwise and 3.65 in shear, from a bulk modulus of 201 GPa, a shear modulus of 98.8 GPa and a density of 7.43 g/cm³. Its acoustic impedance is 49.7 MRayl.", "The three waves' speeds in km/s are 6.25, 4.01 and 3.89 along a; 6.97, 3.89 and 3.52 along b; 6.56, 4.01 and 3.52 along c. Over all directions they range from 2.99 to 6.97.", "Debye temperature: 540 K, from a mean speed of 4.06 km/s, which is over the single crystal's directions and weights the slowest waves most.", "Cahill's model gives 1.26 W/(m K) at 300 K for the conductivity that its lattice would have as a glass, which is roughly the least that it could have.", "Slack's formula gives 8.5 W/(m K) at 300 K, for 20 atoms in the primitive cell and a Grüneisen parameter of 1.71, which is only guessed from Poisson's ratio, 0.29. No scattering of phonons was calculated."]}, "run_times": {"this_calculation": ["The learned potential PET-OMat, finite-difference Hessian to precondition DFT's relaxation, 7 runs (20 atoms): 14 to 15 s each on 4 vCPUs (AMD EPYC), summing to 99 s.", "VASP, MS2 relaxation in a fixed cell for the elastic constants, 7 runs (20 atoms, 90 k-points, spin-polarised): from 13 min to 26 min (both of those: 3 steps) on 32 vCPUs, summing to 2.3 h.", "Together these used 73 vCPU-hours."]}}